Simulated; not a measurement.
{"formula": "CaGe4O9", "space_group": "C2", "property": "point defect", "of": {"defect": "Pm on Ca's site"}, "method": {"name": "HSE06 supercell at one k-point, with the atoms held where r²SCAN left them after a search in PBEsol, and corrected for its size, with the 4f electrons of Pm held in the core, as many as Pm³⁺ has", "program": "VASP 6.6.1, with our DFT code for the band gap and the permittivities, and pydefect 0.10.1 for the correction", "known_error": "This sort of defect wasn't checked systematically, but donors' levels deeper than 0.1 eV were 0.3 eV from measured ones on average, and anion vacancies' 0.5 eV; any level at which the 4f shell of Pm gains or loses an electron is missing, and so is any charge that needs one."}, "notes": ["Charges from +1 to −1 were calculated, in a supercell of 70 atoms whose images lie 10.1 Å apart. There, at one mean-value k-point, away from Γ, VASP relaxed eleven defect structures with PBEsol, and then, with r²SCAN, the best at each charge that the defect held. A relaxation stops, often at its first step in the second functional, once it is predicted to gain under 4 meV more in the first or 8 meV in the second, and that gain is counted. One that runs out of steps may have up to 50 meV left. The size correction (after Kumagai and Oba) uses a static permittivity of 11.2 to 12.0 by axis.", "This Pm has its usual valence at a charge of +1, so at −1 the last electrons may be trapped on the host's atoms beside it. Only the nearest neighbours are listed, so longer bonds may be left out.", "The remaining notes are on the crystal's structure and ground state.", "The gap in r²SCAN is typically 20 to 30% too narrow, by our tests."], "caution": "Some of these results are doubtful; see the notes after them.", "values": {"host_band_gap_eV": 5.17, "stable_charges": null, "transition_levels": [{"charges": "+1/-1", "above_valence_band_eV": null, "below_conduction_band_eV": null}]}, "structure": {"cell": {"a": 7.208, "b": 11.119, "c": 4.715, "beta": 116.13}, "sites": [["Ca", "2a", 0, 0, 0], ["Ge", "2a", 0, 0.6865, 0], ["Ge", "2b", 0, 0.5105, 0.5], ["Ge", "4c", 0.2249, 0.286, 0.3173], ["O", "2a", 0, 0.2295, 0], ["O", "4c", 0.1051, 0.8168, 0.8467], ["O", "4c", 0.1441, 0.5718, 0.8755], ["O", "4c", 0.2017, 0.4211, 0.4918], ["O", "4c", 0.2218, 0.6731, 0.4023]], "relaxed_in": "r²SCAN", "starting_structure": "a calculated one from the Open Quantum Materials Database"}, "ground_state": {"method": "r²SCAN", "program": "our DFT code", "energy_above_hull_meV_per_atom": 27, "magnetic_order": "none"}, "notes_on_the_results": {"notes": ["VASP then ran HSE06 on four of the defect's structures and on the perfect cell, with the atoms held. Those are the states that were stable in r²SCAN or might become so, and the hybrid hasn't tested any other charge. The valence-band top is the perfect cell's highest level, moved by r²SCAN's step from its k-point to the true top, and the gap of 5.2 eV is HSE06's by our DFT code.", "As the Fermi level rises through the gap, the defect's charge seems to go from +1 to −1. (+1/−1) isn't settled: at a charge of 0, the study in r²SCAN, with self-interaction taken out, traps its electron, and the hybrid binds it less than that study does, and by under 0.6 eV if at all, on a structure from that study. Whatever that state's energy, the charges +1 and −1 cross 4.78 eV above the valence-band top and 0.39 eV below the conduction-band bottom, so the donor level is at least that deep. The charge of −1 may not be stable at all, since the state at a charge of 0 may lie lower.", "Counting from the valence-band top, the study from r²SCAN's energies, in the same gap, has (+1/0) at 4.63 eV; (0/−1) at 4.75 eV. That study's energy at a charge of 0 isn't plain r²SCAN's, whose self-interaction tends to spread a carrier. The trapped electron's energy is taken from its orbital, as calculated in the same structure without that carrier. Not all of that study's levels are settled.", "At a charge of +1, it has 7 O at 2.39 to 2.52 Å, where Ca had 7 O at 2.39 to 2.57 Å. At a charge of −1, it has 7 O at 2.33 to 2.59 Å, where Ca had 7 O at 2.39 to 2.57 Å, and one O atom has moved 0.8 Å off its site.", "With self-interaction taken out, the study in r²SCAN traps an electron 0.53 eV from the conduction-band bottom, at a charge of 0. Methods can differ by half an eV or more on such a carrier, even on one structure.", "The 4f electrons of Pm are held in the core, so any band edge, level or trapping that they would bring is left out. At a charge of −1 the extra electrons spread widely from each of the search's usual starting structures that settled in PBEsol, whose conduction band lies too low. So four distorted starting structures were relaxed again at a k-point where that band lies 0.73 eV higher. The lowest structure that kept those electrons localised was relaxed in r²SCAN at the usual k-point, and kept them there too.", "These further numbers aren't settled. A state at a charge of 0 isn't counted, since a carrier is bound less than in r²SCAN with its self-interaction taken out. If it is counted, then by HSE06's own states, at +1, 0 and −1, (+1/0) lies 0.10 eV inside the conduction band.", "HSE06 often makes so wide a gap too narrow, by a few tenths of an eV or, in the widest, by over 2 eV, so levels may lie further from one edge or both than is given, and one just inside the true gap may be missed."]}, "run_times": {"this_property": ["Our DFT code, r²SCAN single point (14 atoms, 60 k-points): 13 s on 4 vCPUs (AMD EPYC).", "Our DFT code, HSE06 single point with band energies (14 atoms, 36 k-points, bands at 3 k-points): 48 s on 16 vCPUs (AMD EPYC).", "Our DFT code, r²SCAN single point with band energies (14 atoms, 105 k-points, bands at 4 k-points): 20 s on 4 vCPUs (AMD EPYC).", "Our DFT code, r²SCAN DFPT Γ-point phonons, permittivity and Born charges with their ground state (14 atoms, 60 k-points, further k-points of its own for the field's response): 36 s on 16 vCPUs (AMD EPYC).", "pydefect, finite-size charge corrections, 18 runs: 2 to 3 s each on 4 vCPUs (AMD EPYC), summing to 38 s.", "Its runs, timed or not, include those on the perfect crystal, and the semilocal search for the defect's structures."]}}